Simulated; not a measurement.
{"formula": "Pb2IF3", "space_group": "Cmcm", "property": "Bader charges", "method": {"name": "r²SCAN, with Bader's analysis of the density", "program": "our DFT code", "known_error": "In our tests on over 100 crystals, our DFT code's and VASP's mean charges of an element differed by 0.01 e in the median, and by about 0.3 e at most, in perchlorates, where our DFT code's match a calculation with all the electrons."}, "notes": ["A Bader charge is not an oxidation state: in a salt it's usually smaller, and in an alloy it also counts how the atoms share the space.", "Our own script averages the atoms' charges, and gives any maximum of the density on a bond between two like atoms of a non-metal or metalloid to those atoms.", "The values leave out spin–orbit coupling.", "The remaining notes are on the crystal's structure and ground state.", "Without spin–orbit coupling, the gap in r²SCAN of a halide of Tl or Pb is typically about 10% too narrow.", "With spin–orbit coupling a gap in r²SCAN is usually too narrow, so it needn't be nearer the real one than the gap without."], "structure": {"cell": {"a": 4.41, "b": 14.537, "c": 9.222}, "sites": [["Pb", "8f", 0, 0.1403, 0.0316], ["I", "4c", 0, 0.4916, 0.25], ["F", "4c", 0, 0.2054, 0.25], ["F", "8f", 0, 0.2937, 0.5382]], "relaxed_in": "r²SCAN", "starting_structure": "a calculated one from the Alexandria database"}, "values": {"mean_charges_e": {"Pb": 1.48, "I": -0.67, "F": -0.77}, "mean_basin_volumes_Å3": {"Pb": 25.1, "I": 49.9, "F": 15.3}}, "ground_state": {"method": "r²SCAN", "program": "our DFT code", "energy_above_hull_meV_per_atom": 40, "magnetic_order": "none"}, "run_times": {"this_property": ["Our DFT code, r²SCAN single point with Bader charges (12 atoms, 144 k-points): 23 s on 4 vCPUs (Intel Xeon)."]}}